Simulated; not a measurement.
{"formula": "BiCuS2", "space_group": "R-3m", "property": "relaxed structure and formation energy", "method": {"name": "r²SCAN+rVV10", "program": "dft"}, "notes": ["A learned potential took the relaxation's first steps, and DFT finished it. No distortion of lower symmetry was looked for, except any that an order of spins or orbitals brings, so the crystal may be unstable against one.", "The values with spin–orbit coupling rest on a further run, with no atom moved. All the others leave it out. In our tests on four compounds of Pb, formation energies lay 0.12 eV per atom below measured enthalpies on average without the coupling, and 0.03 below with it.", "The hull is built from a list of measured and predicted phases of these elements, in the same method. Most of those were relaxed by a learned potential and then loosely by DFT, which in a few left the potential's cell as it was.", "In our tests the cohesive energies of 22 transition metals missed by 0.4 eV per atom on average, and a compound carries its elements' errors in proportion.", "Without spin–orbit coupling, which lowers free atoms of Tl, Pb, Bi and Po, the cohesive energy is too high.", "The formation energy is relative to rhombohedral Bi, fcc Cu and orthorhombic S₈.", "r²SCAN+rVV10 puts Cu's and Ag's filled d levels too high, so such a compound's gap is typically 0.6 to 1.1 eV too narrow, and can close.", "With spin–orbit coupling a gap in r²SCAN+rVV10 is usually too narrow, so it needn't be nearer the real one than the gap without."], "values": {"formation_energy_eV_per_atom": -0.241, "energy_above_hull_meV_per_atom": 130, "cohesive_energy_eV_per_atom": 3.45, "band_gap_eV": 1.08, "gap_is_direct": false, "least_direct_gap_eV": 1.66, "density_g_per_cm3": 5.23, "volume_Å3_per_atom": 26.71, "magnetic_order": "none", "formation_energy_with_spin_orbit_eV_per_atom": -0.157, "band_gap_with_spin_orbit_eV": 0.54, "least_direct_gap_with_spin_orbit_eV": 1.12, "dimensions_of_bonding": 3, "is_polar": false, "nearest_neighbours_Å": {"Cu–S": 2.1, "Bi–S": 2.82}, "neighbours": {"Bi": "6 S at 2.82 Å [BiS₆ octahedron, angles 85 to 95°]", "Cu": "2 S at 2.10 Å (180° apart)", "S": "1 Cu at 2.10 Å and 3 Bi at 2.82 Å"}, "lowest_mixture_of_other_formulas": [{"formula": "Bi2S3", "space_group": "Pnma", "share_of_atoms": 0.625, "formation_energy_eV_per_atom": -0.454, "structure_is_from": "the Materials Project"}, {"formula": "Cu3S2", "space_group": "P-42_1m", "share_of_atoms": 0.312, "formation_energy_eV_per_atom": -0.267, "structure_is_by_analogy": true}, {"formula": "Cu", "share_of_atoms": 0.062}], "energy_above_that_mixture_meV_per_atom": 126}, "measured": ["Measured on CuBiS2 (Pnma): band gap 1.65 eV.", "Measured on CuBiS2 (Pnma): band gap 1.65 eV (approximate value).", "Measured on CuBiS2 (emplectite, Pnma): density 6.38 g/cm³.", "Measured on CuBiS2 (emplectite, Pnma): density 6.393 g/cm³ (single crystal, X-ray density, X-ray diffraction).", "Measured on CuBiS2 (emplectite, Pnma): density 6.38 g/cm³ (298 K, specific gravity).", "Measured on CuBiS2 (Pnma): formation enthalpy -138.2 kJ/mol (298 K, EMF).", "Measured on CuBiS2 (Pnma): formation enthalpy -138.2 kJ/mol, or -0.3581 eV/atom (298 K, EMF).", "Measured on CuBiS2 (Pnma): volume 21.81 Å³/atom (diffraction).", "Measured on CuBiS2 (Pnma): volume 21.85 Å³/atom (diffraction)."], "structure": {"cell": {"a": 4.152, "c": 21.468}, "sites": [["Bi", "3a", 0, 0, 0], ["Cu", "3b", 0, 0, 0.5], ["S", "6c", 0, 0, 0.4021]], "relaxed_in": "r²SCAN+rVV10", "before_relaxation": {"source": "a calculated one from the Alexandria database", "space_group": "R-3m", "cell": {"a": 4.243, "c": 21.45}, "sites": [["Bi", "3a", 0, 0, 0], ["Cu", "3b", 0, 0, 0.5], ["S", "6c", 0, 0, 0.401]]}}, "notes_on_the_results": {"notes": ["Through its 6 S, Bi shares edges with 6 Bi. That count leaves out Cu.", "The crystal lies 130 meV per atom above another structure of this formula, a measured one (COD 9003581) in space group Pnma. That structure has a formation energy of −0.370 eV per atom and 21.6 Å³ per atom, and is listed with 16 atoms in its primitive cell. On its own mesh of k-points, that structure's gap is 0.7 eV in r²SCAN+rVV10 (a full calculation, which looks between those k-points, may find it up to 1 eV narrower, or closed).", "No moments survive from a start with parallel spins.", "The band gap is indirect, from a point near k = (0.24, 0.24, 1.5) to Γ. The least direct gap lies at Γ. Here k is in the reciprocal axes of the conventional cell."], "on_the_method": {"known_error": "On compounds with a large volume per atom in our tests, it missed measured formation enthalpies by 0.06 eV per atom and volumes by 1.7% on average. Its competing phases and elements may have used any of our builds. Put on one zero, their energies agreed within 0.13 meV per atom in nine of ten, but about one magnetic run in fifty ended in another state."}}, "run_times": {"relaxation_and_ground_state": ["The learned potential PET-MAD, first guess at the structure, which DFT may not use (4 atoms): 11 s on 4 vCPUs (Intel Xeon).", "r²SCAN+rVV10 single point, 3 runs (4 atoms): from 4 s (64 k-points) to 7 s (108 k-points, spin-polarised) on 4 vCPUs, summing to 17 s.", "r²SCAN+rVV10 relaxation (4 atoms, 196 k-points, 5 steps): 5 s on 4 vCPUs (AMD EPYC).", "r²SCAN+rVV10 single point with band energies, 3 runs (4 atoms, 108 k-points): from 6 s (bands at 47 k-points) to 7 s (bands at 45 k-points) on 4 vCPUs (Intel Xeon), summing to 20 s.", "r²SCAN+rVV10+SOC single point with band energies (4 atoms, 64 k-points, bands at 11 k-points): 7 s on 4 vCPUs (Intel Xeon).", "r²SCAN+rVV10+SOC single point with band energies (4 atoms, 64 k-points, with a search for the band edges over many further k-points): 7 s on 16 vCPUs (AMD EPYC).", "Together these used 5.9 vCPU-minutes."]}}